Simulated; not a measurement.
{"material": "amorphous Nb₀.₉Ga₀.₁O₂.₄ on monolayer WS₂", "family": "amorphous insulators on monolayer channels", "design": {"channel": "WS2", "host": "Nb", "guest": "Ga", "share": 0.1, "nitrogen": 0}, "what": "one periodic stack of amorphous Nb₀.₉Ga₀.₁O₂.₄ and monolayer WS₂, with two interfaces", "formula": "Ga3Nb29W12H8O81S24", "method": "A stack is periodic, with one perfect trigonal prismatic sheet of 12 formula units between the two faces of a film of the insulator. The film was melted and quenched alone by the learned potential PET-MAD, with every mass set to 25 u, and four hydrogens on each face, which extra anions balance (two H₂O in an oxide). Restraints kept it within 21 Å, the anions apart, and each hydrogen on an anion near its face. That potential, with D3's dispersion, laid the sheet on the film and set the stack's height. Then r²SCAN+rVV10 relaxed its atoms for up to about eight steps at Γ, and r²SCAN at one other k-point lined up the sheet and the film's middle by the potentials at their atoms. The insulator's edges are medians over 6 cells of the glass alone, which PET-MAD quenched and r²SCAN relaxed. They are from PBE0 with 1/ε∞ of exact exchange, in one snapshot of PET-MAD's zero-point and 300 K vibrations. The sheet is cut from the 2H crystal, as r²SCAN+rVV10 relaxes that. Its edges are the free sheet's in HSE06, each moved as spin–orbit coupling moves r²SCAN's. The code is our DFT code, but for the crystal, the spin–orbit shifts and the glass's ε∞, which are VASP's.", "check_against_measurements": {"summary": "This method failed its check, against 20 barriers for holes by photoemission on MoS₂ and WS₂ of one or more layers. A change of insulator was 1.31 eV off (root mean square), where 0.5 was allowed and predicting no change gives 1.28. The values were 1.0 eV off, and the worst, one each of TiO₂ and ZnO, 2.5 eV. Three changes of channel on silica were 0.95 eV off, against 0.57. Six conduction edges by internal photoemission were from 0.4 eV too low to 1.4 eV too high. These figures are from before hydrogen was tethered to the anions in the melt. The channel's gap, which the barrier for electrons subtracts, is unchecked, as are the density, the permittivity and the bonds.", "properties": {}}, "caveats": ["The barriers rest on the dipoles of the film's faces, which the potential and the assumed amount of hydrogen set, and the standard errors leave that out. The potential feels no long-range field, and nothing keeps a film unpolarised. So a stack's barriers are for the film's middle, between faces whose own can differ by 2 eV. An insulator that is grown on a sheet may meet it quite differently, and its screening of the sheet's gap isn't included.", "A stack has a gap if r²SCAN gives it over 0.3 eV at its one k-point. The others are averaged in, and the mean is unsound if they are the majority.", "By our own rule, a cell is partly crystallised if its cations' strongest Bragg peak is over half a perfect crystal's. Glassy ones have 0.15 to 0.4 of it, and some lie between.", "The hybrid's gaps of these glasses can miss those of real films by about 2 eV either way. Silica's is 9.9 eV against a measured 8.9 (Afanas'ev and Stesmans, 2000).", "The quick quench leaves defects in some films, such as molecules of water, or silicon with under four anions."], "this_stack": {"electron_barrier_ev": 0.01, "hole_barrier_ev": 3.308, "r2scan_gap_at_one_k_point_ev": 1.518}, "mean_of_all_stacks": {"electron_barrier_ev": -0.02, "hole_barrier_ev": 3.338, "percent_with_a_gap": 100.0}, "partly_crystallised": false, "strongest_bragg_peak_of_the_cations": 0.238, "closest_pair_across_without_hydrogen": {"atoms": "S–O", "angstrom": 2.93}, "hydrogens_on_no_anion": 0, "oxygens_with_two_or_more_hydrogens": 2, "quench_ps": 14.7, "structure_from_learned_potential": {"lattice_angstrom": [[10.97, 0.0, 0.0], [-5.485, 9.5, 0.0], [0.0, 0.0, 26.429]], "sites_fractional": [["W", 0.1691, 0.6525, 0.0512], ["S", 0.8351, 0.3198, 0.992], ["S", 0.8355, 0.3202, 0.11], ["W", 0.3354, 0.9861, 0.0513], ["S", 0.0027, 0.6532, 0.9919], ["S", 0.0036, 0.6537, 0.1094], ["W", 0.1686, 0.1526, 0.0512], ["S", 0.8351, 0.8193, 0.9922], ["S", 0.8358, 0.8196, 0.1101], ["W", 0.3348, 0.4853, 0.0512], ["S", 0.0021, 0.1525, 0.9919], ["S", 0.0021, 0.153, 0.1102], ["W", 0.5013, 0.8191, 0.0512], ["S", 0.169, 0.4862, 0.9919], ["S", 0.1685, 0.486, 0.1102], ["W", 0.5016, 0.319, 0.0514], ["S", 0.1692, 0.986, 0.992], ["S", 0.1688, 0.986, 0.1102], ["W", 0.6686, 0.653, 0.0513], ["S", 0.3356, 0.319, 0.992], ["S", 0.3352, 0.3189, 0.1104], ["W", 0.8358, 0.9864, 0.0512], ["S", 0.5018, 0.6529, 0.9923], ["S", 0.5017, 0.6529, 0.1102], ["W", 0.6686, 0.1533, 0.0511], ["S", 0.3344, 0.8187, 0.9926], ["S", 0.3356, 0.82, 0.1103], ["W", 0.8361, 0.4866, 0.051], ["S", 0.5018, 0.1528, 0.9922], ["S", 0.5021, 0.1529, 0.1103], ["W", 0.0024, 0.8198, 0.051], ["S", 0.6686, 0.4861, 0.9924], ["S", 0.6693, 0.4866, 0.1102], ["W", 0.0023, 0.3192, 0.0509], ["S", 0.669, 0.9862, 0.9927], ["S", 0.6681, 0.9866, 0.1102], ["O", 0.1641, 0.0351, 0.6687], ["O", 0.1491, 0.5966, 0.7803], ["O", 0.0697, 0.5369, 0.5797], ["Nb", 0.497, 0.0172, 0.4945], ["O", 0.2063, 0.779, 0.3469], ["O", 0.2983, 0.0749, 0.3422], ["O", 0.1742, 0.1647, 0.7564], ["Nb", 0.497, 0.7078, 0.5606], ["O", 0.1727, 0.3149, 0.4891], ["O", 0.1318, 0.8084, 0.6237], ["O", 0.3764, 0.5598, 0.7525], ["Nb", 0.8566, 0.9254, 0.4111], ["O", 0.5051, 0.2529, 0.6289], ["O", 0.7993, 0.6133, 0.4638], ["O", 0.4704, 0.2692, 0.4273], ["O", 0.8976, 0.6095, 0.8016], ["Ga", 0.3422, 0.1818, 0.7805], ["Nb", 0.0266, 0.5168, 0.3437], ["O", 0.0624, 0.8789, 0.2891], ["Nb", 0.0832, 0.1689, 0.6872], ["O", 0.9393, 0.933, 0.475], ["O", 0.4741, 0.813, 0.695], ["O", 0.1749, 0.5382, 0.3906], ["O", 0.8298, 0.06, 0.8248], ["Nb", 0.4906, 0.6486, 0.3927], ["O", 0.6345, 0.4739, 0.5851], ["O", 0.5337, 0.8893, 0.5218], ["O", 0.0117, 0.6192, 0.4104], ["O", 0.3548, 0.5766, 0.5164], ["O", 0.0741, 0.9729, 0.5677], ["O", 0.4103, 0.8148, 0.7943], ["O", 0.5532, 0.4607, 0.4904], ["Nb", 0.0422, 0.7102, 0.2641], ["Nb", 0.0194, 0.4604, 0.6459], ["O", 0.3794, 0.7159, 0.4321], ["Nb", 0.1029, 0.9384, 0.5045], ["O", 0.06, 0.0689, 0.3824], ["O", 0.9023, 0.6469, 0.213], ["O", 0.7759, 0.3903, 0.422], ["O", 0.6844, 0.6756, 0.7749], ["Nb", 0.7549, 0.612, 0.5387], ["O", 0.8175, 0.0699, 0.3867], ["O", 0.2488, 0.1164, 0.482], ["Nb", 0.9431, 0.5319, 0.4763], ["O", 0.7928, 0.4371, 0.5285], ["O", 0.6017, 0.5452, 0.3788], ["O", 0.9544, 0.1492, 0.7424], ["Nb", 0.7616, 0.2029, 0.3959], ["O", 0.707, 0.064, 0.708], ["Nb", 0.2125, 0.4932, 0.4627], ["O", 0.2129, 0.7916, 0.2238], ["O", 0.4645, 0.3653, 0.7943], ["Nb", 0.5215, 0.5205, 0.753], ["O", 0.7633, 0.3208, 0.7472], ["O", 0.4869, 0.9508, 0.9002], ["O", 0.8253, 0.3928, 0.6273], ["Nb", 0.1097, 0.9443, 0.3595], ["O", 0.2399, 0.8299, 0.7229], ["O", 0.8911, 0.8125, 0.3713], ["O", 0.657, 0.7098, 0.5293], ["O", 0.139, 0.8807, 0.4263], ["Nb", 0.7759, 0.1699, 0.7705], ["O", 0.9074, 0.3264, 0.3465], ["O", 0.3564, 0.3174, 0.5575], ["Nb", 0.3048, 0.9841, 0.6826], ["O", 0.4102, 0.1254, 0.727], ["O", 0.633, 0.8541, 0.6113], ["Ga", 0.8725, 0.7425, 0.7693], ["O", 0.1327, 0.1839, 0.8601], ["O", 0.5483, 0.4763, 0.6886], ["O", 0.6807, 0.1335, 0.6036], ["Nb", 0.002, 0.0855, 0.8077], ["Nb", 0.9517, 0.4905, 0.772], ["O", 0.2684, 0.3058, 0.6616], ["Nb", 0.4389, 0.3888, 0.625], ["O", 0.2069, 0.7852, 0.856], ["O", 0.969, 0.534, 0.7025], ["Nb", 0.3455, 0.3133, 0.4873], ["O", 0.6707, 0.1226, 0.4588], ["O", 0.2082, 0.5806, 0.6752], ["O", 0.0226, 0.2942, 0.6574], ["O", 0.5339, 0.1759, 0.5313], ["Nb", 0.4291, 0.9593, 0.8333], ["O", 0.3996, 0.9644, 0.4278], ["O", 0.355, 0.4588, 0.4276], ["Nb", 0.642, 0.4567, 0.4283], ["Nb", 0.2295, 0.7593, 0.4133], ["O", 0.6615, 0.8019, 0.4194], ["Ga", 0.436, 0.1189, 0.3863], ["O", 0.4307, 0.9807, 0.6371], ["O", 0.9227, 0.7833, 0.7024], ["O", 0.9401, 0.0164, 0.6503], ["O", 0.3704, 0.104, 0.2222], ["O", 0.6053, 0.1547, 0.3584], ["O", 0.2743, 0.9049, 0.5219], ["O", 0.9176, 0.5972, 0.3179], ["O", 0.3293, 0.057, 0.8284], ["O", 0.8454, 0.7282, 0.5977], ["O", 0.9721, 0.9057, 0.8053], ["O", 0.9396, 0.3297, 0.8055], ["Nb", 0.9795, 0.8642, 0.6394], ["O", 0.1075, 0.5668, 0.2803], ["Nb", 0.6634, 0.2943, 0.5873], ["O", 0.6062, 0.0968, 0.8091], ["Nb", 0.6024, 0.9742, 0.6496], ["O", 0.9961, 0.3946, 0.4656], ["Nb", 0.1838, 0.7381, 0.5667], ["Nb", 0.3145, 0.6903, 0.7308], ["O", 0.994, 0.7136, 0.523], ["O", 0.4604, 0.6757, 0.3315], ["O", 0.458, 0.5685, 0.6094], ["O", 0.1603, 0.6433, 0.4868], ["O", 0.3426, 0.7434, 0.587], ["H", 0.8042, 0.5908, 0.2215], ["H", 0.3259, 0.0025, 0.2207], ["H", 0.3637, 0.122, 0.2575], ["H", 0.2735, 0.7516, 0.2259], ["H", 0.5788, 0.9651, 0.9085], ["H", 0.143, 0.1848, 0.8962], ["H", 0.1367, 0.8134, 0.8532], ["H", 0.1801, 0.7082, 0.8311]]}, "structure_after_r2scan": {"lattice_angstrom": [[10.97, 0.0, 0.0], [-5.485, 9.5, 0.0], [0.0, 0.0, 26.429]], "sites_fractional": [["W", 0.1805, 0.6415, 0.0499], ["S", 0.8474, 0.3087, 0.9903], ["S", 0.8473, 0.3087, 0.1092], ["W", 0.3477, 0.9755, 0.0499], ["S", 0.0142, 0.6418, 0.9902], ["S", 0.0143, 0.6417, 0.1088], ["W", 0.1812, 0.142, 0.0499], ["S", 0.8478, 0.8085, 0.9902], ["S", 0.848, 0.8088, 0.1092], ["W", 0.3473, 0.4751, 0.0498], ["S", 0.0149, 0.1424, 0.9905], ["S", 0.0143, 0.1419, 0.1092], ["W", 0.5139, 0.8083, 0.0498], ["S", 0.1808, 0.4751, 0.9904], ["S", 0.1806, 0.475, 0.1093], ["W", 0.514, 0.3087, 0.0501], ["S", 0.1813, 0.9755, 0.9903], ["S", 0.1807, 0.9751, 0.1093], ["W", 0.681, 0.6423, 0.0497], ["S", 0.3477, 0.3086, 0.9905], ["S", 0.3472, 0.3086, 0.1095], ["W", 0.8481, 0.9751, 0.0497], ["S", 0.514, 0.6417, 0.9904], ["S", 0.5142, 0.6419, 0.1091], ["W", 0.6806, 0.1423, 0.0497], ["S", 0.3459, 0.8075, 0.991], ["S", 0.3477, 0.8085, 0.1092], ["W", 0.8475, 0.4753, 0.0497], ["S", 0.5138, 0.143, 0.9907], ["S", 0.5144, 0.142, 0.1094], ["W", 0.0144, 0.8086, 0.0497], ["S", 0.6805, 0.4752, 0.9905], ["S", 0.681, 0.4757, 0.1092], ["W", 0.014, 0.3087, 0.0498], ["S", 0.6815, 0.9753, 0.9907], ["S", 0.6811, 0.9754, 0.1089], ["O", 0.1628, 0.0405, 0.6695], ["O", 0.1436, 0.5961, 0.7799], ["O", 0.0648, 0.5429, 0.5806], ["Nb", 0.4962, 0.023, 0.4953], ["O", 0.2045, 0.7792, 0.3491], ["O", 0.2945, 0.0721, 0.344], ["O", 0.1759, 0.1683, 0.7575], ["Nb", 0.4939, 0.7107, 0.5604], ["O", 0.168, 0.317, 0.4903], ["O", 0.1312, 0.8152, 0.6247], ["O", 0.3743, 0.5614, 0.7526], ["Nb", 0.8581, 0.9293, 0.4119], ["O", 0.5024, 0.2563, 0.6291], ["O", 0.7973, 0.6161, 0.4651], ["O", 0.4702, 0.2718, 0.4271], ["O", 0.8916, 0.6115, 0.8012], ["Ga", 0.3451, 0.1855, 0.7808], ["Nb", 0.0268, 0.5275, 0.3431], ["O", 0.0571, 0.8782, 0.2896], ["Nb", 0.0845, 0.1766, 0.6886], ["O", 0.9361, 0.9322, 0.4759], ["O", 0.4697, 0.8165, 0.6948], ["O", 0.1708, 0.5422, 0.3926], ["O", 0.828, 0.0602, 0.8214], ["Nb", 0.4894, 0.6511, 0.3935], ["O", 0.6333, 0.4789, 0.5857], ["O", 0.53, 0.8925, 0.5224], ["O", 0.009, 0.6238, 0.4119], ["O", 0.353, 0.5771, 0.5162], ["O", 0.0739, 0.9781, 0.5682], ["O", 0.4068, 0.8138, 0.7956], ["O", 0.5501, 0.4648, 0.4907], ["Nb", 0.0201, 0.7063, 0.2613], ["Nb", 0.0189, 0.465, 0.6473], ["O", 0.3786, 0.7196, 0.4329], ["Nb", 0.1034, 0.9439, 0.5047], ["O", 0.0568, 0.068, 0.3816], ["O", 0.8713, 0.6431, 0.2147], ["O", 0.7744, 0.396, 0.4233], ["O", 0.6829, 0.6822, 0.7748], ["Nb", 0.7528, 0.6181, 0.5396], ["O", 0.8255, 0.082, 0.3902], ["O", 0.2466, 0.1217, 0.4822], ["Nb", 0.9412, 0.5381, 0.4772], ["O", 0.79, 0.4393, 0.5292], ["O", 0.6008, 0.5494, 0.3795], ["O", 0.9669, 0.1759, 0.7443], ["Nb", 0.765, 0.2107, 0.3977], ["O", 0.7123, 0.0595, 0.7076], ["Nb", 0.2064, 0.4933, 0.463], ["O", 0.1815, 0.7837, 0.2173], ["O", 0.4682, 0.3697, 0.794], ["Nb", 0.5217, 0.5253, 0.7535], ["O", 0.7704, 0.3226, 0.741], ["O", 0.4927, 0.963, 0.8995], ["O", 0.8222, 0.3964, 0.628], ["Nb", 0.1056, 0.941, 0.3597], ["O", 0.2386, 0.834, 0.7235], ["O", 0.8901, 0.8105, 0.3741], ["O", 0.6552, 0.7144, 0.5284], ["O", 0.1382, 0.8837, 0.4279], ["Nb", 0.7727, 0.1715, 0.7697], ["O", 0.9071, 0.3373, 0.3476], ["O", 0.3531, 0.3207, 0.5587], ["Nb", 0.3039, 0.9872, 0.6828], ["O", 0.4109, 0.13, 0.7265], ["O", 0.6304, 0.8557, 0.6112], ["Ga", 0.8708, 0.7474, 0.7689], ["O", 0.1244, 0.1828, 0.8631], ["O", 0.5503, 0.4825, 0.689], ["O", 0.6782, 0.1365, 0.6036], ["Nb", 0.0045, 0.092, 0.8078], ["Nb", 0.9464, 0.4921, 0.7729], ["O", 0.2698, 0.3123, 0.6636], ["Nb", 0.4396, 0.3927, 0.6268], ["O", 0.2039, 0.7912, 0.8546], ["O", 0.9698, 0.5405, 0.7026], ["Nb", 0.3437, 0.3192, 0.4891], ["O", 0.6695, 0.1295, 0.4602], ["O", 0.207, 0.5836, 0.6754], ["O", 0.0236, 0.2987, 0.6562], ["O", 0.5282, 0.1801, 0.532], ["Nb", 0.4272, 0.9608, 0.8338], ["O", 0.3994, 0.9685, 0.4288], ["O", 0.3506, 0.4597, 0.4284], ["Nb", 0.6385, 0.4581, 0.4288], ["Nb", 0.229, 0.7624, 0.4155], ["O", 0.6613, 0.8097, 0.4172], ["Ga", 0.4367, 0.1209, 0.3864], ["O", 0.4295, 0.9831, 0.6371], ["O", 0.9212, 0.7851, 0.7017], ["O", 0.9367, 0.0207, 0.6534], ["O", 0.3552, 0.1005, 0.2265], ["O", 0.6074, 0.1572, 0.3601], ["O", 0.2718, 0.907, 0.522], ["O", 0.9127, 0.6034, 0.3198], ["O", 0.3297, 0.0603, 0.8286], ["O", 0.8445, 0.7365, 0.5972], ["O", 0.9737, 0.9115, 0.8036], ["O", 0.9218, 0.3335, 0.8106], ["Nb", 0.9783, 0.8719, 0.64], ["O", 0.0975, 0.5731, 0.2785], ["Nb", 0.6639, 0.2994, 0.5875], ["O", 0.5988, 0.0988, 0.8042], ["Nb", 0.6027, 0.9771, 0.6498], ["O", 0.9912, 0.3967, 0.4664], ["Nb", 0.1811, 0.743, 0.5682], ["Nb", 0.3132, 0.6932, 0.7319], ["O", 0.9937, 0.7177, 0.5236], ["O", 0.4554, 0.6761, 0.3328], ["O", 0.4602, 0.5726, 0.6086], ["O", 0.1589, 0.6453, 0.488], ["O", 0.3399, 0.745, 0.5867], ["H", 0.7728, 0.5939, 0.2237], ["H", 0.2994, 0.0007, 0.2196], ["H", 0.3328, 0.1084, 0.2613], ["H", 0.2491, 0.752, 0.2173], ["H", 0.5579, 0.934, 0.9115], ["H", 0.1095, 0.2009, 0.8977], ["H", 0.1356, 0.8225, 0.8523], ["H", 0.1745, 0.7135, 0.8299]]}, "definitions": "The barrier for holes is the channel's valence edge less the insulator's, and that for electrons is the insulator's conduction edge less the channel's. By our own rule, the glass's valence edge passes over one filled level for every 20 anions, which in oxides usually puts it 0.2 to 0.7 eV under the highest, and with nitrogen can put it further. Its conduction edge passes over up to as many empty levels that are spread over fewer than ten atoms.", "run_times": ["r²SCAN and HSE06 on the channel in our DFT code, 2 runs (3 to 12 atoms): 22 to 28 s each on 16 vCPUs (AMD EPYC, Intel Xeon).", "melt, quench and vibrations of the glass with PET-MAD, 6 runs (102 atoms): 2,081 to 2,597 s each on 4 vCPUs (AMD EPYC).", "r²SCAN relaxation of the glass in our DFT code, 6 runs (102 atoms): 242 to 1,016 s each on 16 vCPUs (AMD EPYC, Intel Xeon).", "levels of the glass in our DFT code, once with HSE06 and twice with dielectric-dependent PBE0, 6 runs (102 atoms): 358 to 429 s each on 16 vCPUs (AMD EPYC).", "melt and quench of the film with PET-MAD, 16 runs (121 atoms): 772 to 2,103 s each on 4 vCPUs (AMD EPYC, Intel Xeon).", "relaxation of the sheet on the film with PET-MAD and D3, 16 runs (157 atoms): 383 to 589 s each on 4 vCPUs (AMD EPYC, Intel Xeon).", "r²SCAN+rVV10 relaxation of the stack in our DFT code, 16 runs (157 atoms): 59 to 190 s each on 16 vCPUs (AMD EPYC, Intel Xeon)."]}